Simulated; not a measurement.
{"formula": "MoPt", "space_group": "Pmma", "property": "relaxed structure and ground state", "method": {"name": "r²SCAN-L", "program": "VASP 6.6.1", "in_general": "The crystal is relaxed with density functional theory in VASP, a plane-wave PAW code, using r²SCAN-L, a meta-GGA functional that takes the density's Laplacian in place of the orbitals' kinetic energy, with spin. DFT starts from a learned potential's guess (PET-MAD or PET-OMat) where that lies near the starting structure, and from the starting structure too where the guess goes far. A few collinear magnetic orders are tried wherever a moment survives, and the relaxation keeps the starting symmetry unless such an order lowers it. All this is at 0 K, for perfectly ordered crystals, without zero-point energy, spin–orbit coupling, a Hubbard U or long-range dispersion forces. VASP gives the energies, forces and stresses, and our own optimiser moves the atoms and the cell, with the stress corrected for the finite cutoff. With moments it converges badly in VASP at these settings. In our tests on 16 small magnets a tenth of its runs failed, and only four crystals had a result after four or more hours on 16 CPUs. Four elements that it doesn't take here converged in it to energies that seem too low by over 0.1 eV per atom, and a compound could do the same.", "caveats": ["In our tests this functional took one or more elements, which it isn't run on, to energies that seem too low by over 0.1 eV per atom. A compound could do the same."]}, "values": {"volume_Å3_per_atom": 15.39, "density_g_per_cm3": 15.7, "formation_energy_eV_per_atom": -0.305, "band_gap_eV": 0.0, "magnetic_order": "none"}, "structure": {"cell": {"a": 4.501, "b": 2.75, "c": 4.973}, "sites": [["Mo", "2e", 0.25, 0, 0.1624], ["Pt", "2f", 0.25, 0.5, 0.6642]], "relaxed_in": "r²SCAN-L", "starting_structure": "a calculated one from the Materials Project", "before_relaxation": {"space_group": "Pmma", "cell": {"a": 4.477, "b": 2.734, "c": 4.958}, "sites": [["Mo", "2e", 0.25, 0, 0.1618], ["Pt", "2f", 0.25, 0.5, 0.6627]]}}, "notes_on_the_results": {"notes": ["Relaxed MoPt: space group Pmma, 4 atoms in the primitive cell, 15.39 Å³ per atom, 15.70 g/cm³", "Neighbours: Mo has 4 Mo (2 at 2.75 and 2 at 2.77 Å) and 8 Pt (4 at 2.77, 2 at 2.83 and 2 at 2.85 Å) [anticuboctahedron]. Pt has 4 Pt (2 at 2.75 and 2 at 2.78 Å) and 8 Mo (4 at 2.77, 2 at 2.83 and 2 at 2.85 Å) [anticuboctahedron].", "Formation energy: −0.305 eV per atom, from bcc Mo (space group Im-3m) and fcc Pt (space group Fm-3m).", "Magnetism: no moments. No lower state came from starting with parallel or opposed spins.", "Band gap (r²SCAN-L): none, so it is a metal. The density of states at the Fermi level, averaged over about 0.1 eV, is 0.81 per eV per atom."]}, "run_times": {"this_calculation": ["VASP, r²SCAN-L single point, 7 runs (4 atoms, light settings): from 87 s (90 k-points, spin-polarised) to 2.8 min (360 k-points, spin-polarised) on 4 vCPUs (AMD EPYC), summing to 15 min.", "VASP, r²SCAN-L single point, 2 runs (8 atoms, 192 k-points, spin-polarised, light settings): 2.0 to 3.0 min each on 16 vCPUs.", "The learned potential PET-OMat, finite-difference Hessian to precondition DFT's relaxation, 2 runs (4 atoms): 10 to 11 s each on 4 vCPUs (AMD EPYC).", "VASP, r²SCAN-L relaxation, 2 runs (4 atoms, 3 steps): 1.9 min (320 k-points) and 3.5 min (1,764 k-points) on 16 vCPUs.", "VASP, r²SCAN-L single point with band energies (4 atoms, 672 k-points, bands at 315 k-points): 2.4 min on 16 vCPUs (AMD EPYC).", "Together these used 4.5 vCPU-hours."]}}